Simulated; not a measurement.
{"formula": "Rb2CeTe3", "space_group": "C2/m", "property": "effective masses", "method": {"name": "r²SCAN+rVV10 without spin–orbit coupling or phonons, as the bare bands' conductivity masses, averaged over each edge's carriers at 300 K", "program": "The DFT code and BoltzTraP2 26.3.1"}, "notes": ["A carrier's mass is the harmonic mean over directions.", "The distance to the next band is the least at one k-point, among the states within 0.1 eV of the edge.", "A density-of-states mass gives the effective density of states at 300 K, and can lie under the conductivity mass where a band isn't parabolic.", "Spin–orbit coupling on its heavy atoms can change the masses markedly.", "Values are capped at 50 mₑ. A heavier mass is only rough, and the interpolation's noise can make it far too light.", "Coordinates of k are in the reciprocal axes of the conventional cell.", "The remaining notes are on the crystal's structure and ground state.", "r²SCAN leaves the 4f electron of trivalent Ce at the Fermi level, which can make an insulator a metal. A partly filled 4f shell has several states in r²SCAN, and a calculation can end in one that is up to 0.1 eV per atom above the lowest.", "Without spin–orbit coupling, a narrow gap in r²SCAN+rVV10 of a compound of Sb, Te, Hg or Tl can be too wide as well as too narrow.", "With spin–orbit coupling a gap in r²SCAN+rVV10 is usually too narrow, so it needn't be nearer the real one than the gap without."], "caution": "Some of these results are doubtful; see the notes after them.", "values": {"electron_mass_mₑ": "over 50", "electron_masses_by_direction_mₑ": {"along a": "over 50", "along b": "over 50", "normal to the ab plane": "over 50"}, "electron_density_of_states_mass_mₑ": 31, "effective_density_of_conduction_states_at_300_K_per_cm3": 4.4e+21, "conduction_bottom_at": "zone-boundary point k = (0, 0, 0.5)", "distance_to_the_next_conduction_band_eV": 0.0, "hole_mass_mₑ": 3.5, "hole_masses_by_direction_mₑ": {"at 6° from a": 2.4, "along b": 3.0, "at 6° from the normal to the ab plane": 8.9}, "hole_density_of_states_mass_mₑ": 11, "effective_density_of_valence_states_at_300_K_per_cm3": 9.3e+20, "valence_top_at": "zone-boundary point k = (0, 1, 0)", "distance_to_the_next_valence_band_eV": 0.0}, "structure": {"cell": {"a": 8.222, "b": 14.215, "c": 8.79, "beta": 108.31}, "sites": [["Rb", "2a", 0, 0, 0], ["Rb", "2d", 0, 0.5, 0.5], ["Rb", "4g", 0, 0.3486, 0], ["Ce", "4h", 0, 0.1684, 0.5], ["Te", "4i", 0.1953, 0, 0.7028], ["Te", "8j", 0.2411, 0.1874, 0.2902]], "relaxed_in": "r²SCAN+rVV10", "starting_structure": "a calculated one, made by putting other elements into a structure from the Materials Project or the Crystallography Open Database and relaxing it with the learned potential PET-OMat"}, "ground_state": {"method": "r²SCAN+rVV10", "program": "dft", "energy_above_hull_meV_per_atom": 63, "magnetic_order": "none"}, "notes_on_the_results": {"notes": ["The conduction band comes within 0.02 eV of its bottom at Γ too.", "Electrons, whose edge lies at the zone-boundary point k = (0, 0, 0.5): 300 mₑ along a, 360 along b and 15000 normal to the ab plane, with a harmonic mean of 490. Their band comes within 0.02 eV of that edge at Γ, where the gap counts as direct. Their density-of-states mass, with all bands and valleys, is 31.2 mₑ. At the edge's own wavevector, the next band lies 0.03 eV higher. Among the states within 0.1 eV of the edge, that vertical distance falls to zero.", "The valence band comes within 0.02 eV of its top at Γ too.", "The conduction band may be cerium's 4f, which r²SCAN misplaces.", "The remaining notes are on the crystal's structure and ground state.", "Its Ce comes out tetravalent, with no moment, which is doubtful in a compound without N, O, F or Cl: in our tests Ce was trivalent in all 30 such compounds that had a gap and a measured structure, though most of their formulas ask for that. So the real crystal, if it exists, may have moments on Ce, and then a narrower gap or none, whatever the method's usual error."], "on_the_method": {"known_error": "We have no test on bands as narrow as its electrons' and holes', whose masses depend strongly on the functional, and whose real carriers often hop as small polarons."}}, "run_times": {"this_property": ["r²SCAN+rVV10 single point with band energies, 7 runs (12 atoms, 63 k-points): from 15 s (bands at 1 k-point) to 1.8 min (bands at 320 k-points) on 16 vCPUs, summing to 5.2 min.", "BoltzTraP2, band interpolation and Boltzmann transport (12 atoms, 22 bands, 647 irreducible k-points): 41 s on 4 vCPUs (AMD EPYC).", "Together these used 86 vCPU-minutes."]}}